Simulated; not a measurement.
{"formula": "Ta4Fe3", "space_group": "P6/mmm", "property": "orbital make-up of the electronic states", "method": {"name": "r²SCAN, with Löwdin's projections of the states", "program": "our DFT code", "known_error": "In our tests on 61 crystals, our DFT code and VASP agreed within 0.05 eV on a centre and 1 point on a share nine times in ten, but another choice of orbitals often changes a share by 10 to 60% of itself, and typically moves a centre by 0.1 eV, or by 0.3 for an early metal's d and 0.7 for a metal's p."}, "notes": ["Our DFT code projects the states on free atoms' orbitals, made orthogonal by Löwdin's method, and our own script averages over energy, so counts and shares are approximate.", "A shell's centre is the mean energy of the middle 80% of its filled states, over all its element's atoms, and its marks are the means around their 10% and 90% points. Its count includes its share of the bonds, so a formally empty shell has one too.", "Energies are from the Fermi level, and states are counted down to −12 eV, or −17 for Ta 5d. A shell may have gaps between its marks, so its centre is a mean and needn't be a level. Weight in a distant band can pull a mark far out, and the centre too.", "Densities of states are of both spins, and are converged to about 5%, except beside narrow peaks and in dips. Those at the Fermi level are averaged over about 0.1 eV, so beside a steep edge they take in its tail.", "The rest of the states lies in shells that aren't named, such as most elements' outer s, or in no orbital, as between the atoms. Most metals' empty p shells aren't projected on, so their neighbours' counts and shares take in part of that weight.", "These states are calculated without spin–orbit coupling, which would split Ta 5d.", "The remaining notes are on the crystal's structure and ground state.", "r²SCAN puts the magnetic metals Cr, Fe and Co too low in energy beside many of their compounds, so one that has been made can seem unstable, most of all where that element is among its competing phases.", "r²SCAN can give a metal moments that are too large, or that the real one lacks, and can choose the wrong order."], "structure": {"cell": {"a": 4.879, "c": 5.085}, "sites": [["Ta", "2c", "1/3", "2/3", 0], ["Ta", "2e", 0, 0, 0.2481], ["Fe", "3g", 0.5, 0, 0.5]], "relaxed_in": "r²SCAN", "starting_structure": "a calculated one, made by putting other elements into a structure from the Materials Project or the Crystallography Open Database and relaxing it with the learned potential PET-OMat"}, "values": {"filled_shells": {"Ta 5d": {"electrons_per_atom": 4.1, "centre_eV": -2.34, "lower_mark_eV": -4.6, "upper_mark_eV": -0.6}, "Fe 3d": {"electrons_per_atom": 6.7, "centre_eV": -2.44, "lower_mark_eV": -4.3, "upper_mark_eV": -0.9}}, "states_at_the_fermi_level_per_eV_per_atom": 0.72, "mean_states_per_eV_per_atom_in_ranges_from_the_fermi_level": {"−1.5 to 0 eV": 1.05, "−0.3 to 0 eV": 0.8, "0 to 0.3 eV": 0.72, "0 to 1.5 eV": 0.85}, "shares_at_the_fermi_level_percent": {"Ta 5d": 53, "Fe 3d": 34, "the rest": 14}, "states_at_the_fermi_level_per_eV_per_atom_of_its_element": {"Ta 5d": 0.67, "Fe 3d": 0.57}}, "ground_state": {"method": "r²SCAN", "program": "our DFT code", "energy_above_hull_meV_per_atom": 17, "magnetic_order": "ferromagnetic"}, "notes_on_the_results": {"notes": ["Within 1.5 eV of the Fermi level the density of states, per eV and atom and averaged over about 0.1 eV, is highest (1.75) at the lower end of that range. Within 1.5 eV of the Fermi level it is lowest (0.62) at +0.35 eV."]}, "run_times": {"this_property": ["Our DFT code, r²SCAN single point with density of states (7 atoms, 567 k-points, 3,328-point k-mesh for the density of states, spin-polarised): 21 s on 16 vCPUs (AMD EPYC)."]}}